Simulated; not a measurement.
{"formula": "SrGd2O4", "space_group": "Fd-3m", "property": "a calculation that gave no result", "of": {"calculation": "magnetocrystalline anisotropy", "settings": {"functional": "r2SCAN", "self-consistent": true}}, "method": {"name": "magnetocrystalline anisotropy, for the crystal as relaxed in r²SCAN", "program": "dft"}, "notes": ["The remaining notes are on the crystal's structure and ground state.", "The gap in r²SCAN is typically 20 to 30% too narrow, by our tests.", "r²SCAN can choose the wrong magnetic order, or give one to a crystal that really has none."], "structure": {"origin_choice": 2, "cell": {"a": 9.913}, "sites": [["Sr", "8a", 0.125, 0.125, 0.125], ["Gd", "16d", 0.5, 0.5, 0.5], ["O", "32e", 0.2661, 0.2661, 0.2661]], "relaxed_in": "r²SCAN", "starting_structure": "a guess, made by putting other elements into a known structure and scaling its cell"}, "ground_state": {"method": "r²SCAN", "program": "dft", "energy_above_hull_meV_per_atom": 26, "magnetic_order": "antiferromagnetic"}, "notes_on_the_results": {"notes": ["The anisotropy is not settled, since the spins' response to spin–orbit coupling comes out unstable. An unstable response may be the method's fault, or the calculated collinear order may be no minimum.", "The remaining notes are on the crystal's structure and ground state.", "The crystal lies 26 meV per atom above another structure of this formula, a measured one (COD 1532402) in space group Pnma."]}, "run_times": {"this_calculation": ["r²SCAN single point with force-theorem magnetic anisotropy, stopped by an error, 3 runs (14 atoms, 4×4×4 k-mesh, spin-polarised): 27 to 39 s each on 16 vCPUs (AMD EPYC), summing to 94 s."]}}